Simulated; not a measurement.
{"formula": "KPbInF6", "space_group": "Imma", "property": "effective masses", "method": {"name": "r²SCAN without spin–orbit coupling or phonons, as the bare bands' conductivity masses, averaged over each edge's carriers at 300 K", "program": "The DFT code and BoltzTraP2 26.3.1"}, "notes": ["A carrier's mass is the harmonic mean over directions.", "The distance to the next band is the least at one k-point, among the states within 0.1 eV of the edge.", "Spin–orbit coupling on its heavy atoms can change the masses markedly.", "Values are capped at 50 mₑ. A heavier mass is only rough, and the interpolation's noise can make it far too light.", "Coordinates of k are in the reciprocal axes of the conventional cell.", "The remaining notes are on the crystal's structure and ground state.", "Without spin–orbit coupling, the gap in r²SCAN of a halide of Tl or Pb is typically about 10% too narrow.", "With spin–orbit coupling a gap in r²SCAN is usually too narrow, so it needn't be nearer the real one than the gap without."], "caution": "Some of these results are doubtful; see the notes after them.", "structure": {"cell": {"a": 7.74, "b": 7.792, "c": 10.723}, "sites": [["K", "4e", 0, 0.25, 0.6541], ["Pb", "4c", 0.25, 0.25, 0.25], ["In", "4a", 0, 0, 0], ["F", "4e", 0, 0.25, 0.0768], ["F", "4e", 0, 0.25, 0.3822], ["F", "16j", 0.1854, 0.0401, 0.8667]], "relaxed_in": "r²SCAN", "starting_structure": "a calculated one from the Alexandria database"}, "values": {"electron_mass_mₑ": 1.1, "electron_masses_by_direction_mₑ": {"along b": 0.93, "along a": 0.98, "along c": 1.3}, "electron_density_of_states_mass_mₑ": 1.0, "effective_density_of_conduction_states_at_300_K_per_cm3": 2.6e+19, "conduction_bottom_at": "zone-boundary point k = (0, 0, 1)", "distance_to_the_next_conduction_band_eV": 1.16, "hole_mass_mₑ": 3.5, "hole_masses_by_direction_mₑ": {"along a": 1.3, "along b": 10, "along c": "over 50"}, "hole_density_of_states_mass_mₑ": 7.9, "effective_density_of_valence_states_at_300_K_per_cm3": 5.6e+20, "valence_top_at": "zone-boundary point k = (0, 0.5, 0.5)", "distance_to_the_next_valence_band_eV": 0.45}, "ground_state": {"method": "r²SCAN", "program": "dft", "energy_above_hull_meV_per_atom": 77, "magnetic_order": "none"}, "notes_on_the_results": {"notes": ["Holes, whose edge lies at the zone-boundary point k = (0, 0.5, 0.5): 1.34 mₑ along a, 10.0 along b and 80 along c, with a harmonic mean of 3.48. Their density-of-states mass, with all bands and valleys, is 7.91 mₑ. At the edge's own wavevector, the next band lies 0.63 eV lower. Among the states within 0.1 eV of the edge, that vertical distance falls to about 0.45 eV."], "on_the_method": {"known_error": "We have no test on bands as narrow as its holes', whose masses depend strongly on the functional, and whose real carriers often hop as small polarons."}}, "run_times": {"this_property": ["r²SCAN single point with band energies, 5 runs (18 atoms, 3×3×3 k-mesh): from 7 s (bands at 38 k-points) to 35 s (bands at 320 k-points) on 16 vCPUs, summing to 97 s.", "r²SCAN single point with band energies (18 atoms, 3×3×3 k-mesh, bands at 1 k-point): 8 s on 4 vCPUs (Intel Xeon).", "BoltzTraP2, band interpolation and Boltzmann transport (18 atoms, 3 bands, 494 irreducible k-points): 7 s on 4 vCPUs (AMD EPYC).", "Together these used 27 vCPU-minutes."]}}